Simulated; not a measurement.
{"material": "amorphous Si₅₃Al₄₇ oxynitride with 50% N", "family": "silicate glasses and oxynitrides", "design": {"base": "Si", "second": "Al", "second_percent": 47, "third": null, "third_percent": 0, "fourth": null, "fourth_percent": 0, "nitrogen": 50}, "nominal_atomic_percent": {"Al": 19.49, "N": 29.27, "O": 29.27, "Si": 21.97}, "method": "The learned potential PET-MAD-S 1.6 cooled 6 melts of about 99 atoms (starting temperature 3600 to 4100 K) at 79 to 90 K/ps, with its pressure corrected to DFT's, to 45% of their starting temperature, and then to 300 K in a few ps. r²SCAN+rVV10 then relaxed each glass's atoms and volume at 0 K. Springs kept the hot anions from pairing. So fast a quench leaves more disorder than a real glass has, and the composition may really crystallise or unmix. VASP then calculated the cells in r²SCAN+rVV10 at one k-point, without spin. A cell counts as relaxed if no force is over 0.15 eV/Å. A learned potential proposes how the ions follow a strain or a field, and directions in which it slides are pinned. That can leave one cell's modulus a fifth too high. The moduli are Voigt's averages, an upper bound. Neighbours are counted within 1.32 times the cation's usual distance to its three nearest anions, and their means are over the cations. The mean bond length averages each kind of bond's median. The formation energy is from the elements' crystals and molecules, whose runs had their own cutoff and k-meshes, with no correction. The electrons' responses are plain r²SCAN's. The spectrum is of independent electrons on a finer mesh, with the empty bands raised by HSE06's shift. Tauc's line is fitted where α is 30,000 to 200,000 per cm, and no gap is given where it ends well below the cells' lowest transitions. The index is at 633 nm, from ε∞ in a finite field, with that spectrum's dispersion.", "check_against_measurements": {"summary": "Against measurements on dense films and bulk glasses of oxides and oxynitrides, this method's mean error, and its root-mean-square error in a change, were: density 1% low and 5% (45 cases); Young's modulus 18% low and 21% (29 cases); index 1% high and 3% (34 cases); dielectric constant κ 3% low and 37% (76 cases); Tauc gap 13% low and 23% (31 cases, and 1 with no value). Over amorphous materials of all sorts, they were 1% high and 2% for 50 bond lengths, and 1% high and 13% for 53 coordination numbers. No formation energy or thermal conductivity was compared.", "properties": {"density": {"bar": "met", "least_change_taken_as_resolved": "12%"}, "Young's modulus": {"bar": "missed, with an error in a change of 21% (23% among films), against a bar of 11% and 64% for predicting no change", "least_change_taken_as_resolved": "26%"}, "refractive index": {"bar": "missed, with an error in a change of 4.1% among films, against a bar of 3.5% and 19% for predicting no change", "least_change_taken_as_resolved": "7%"}, "dielectric constant κ": {"bar": "missed, with an error in a change of 37% (45% among films), against a bar of 15% and 90% for predicting no change", "least_change_taken_as_resolved": "57%"}, "Tauc gap": {"bar": "missed, with an error in a change of 23%, against a bar of 9% and 39% for predicting no change", "least_change_taken_as_resolved": "26%"}, "mean bond length": {"bar": "missed, with an error in a change of 2.7% among films, against a bar of 2% and 22% for predicting no change", "least_change_taken_as_resolved": "4%"}, "mean coordination number": {"bar": "missed, with an error in a change of 13% (15% among films), against a bar of 10% and 69% for predicting no change", "least_change_taken_as_resolved": "17%"}}}, "density_g_per_cm3": {"mean": 2.969, "standard_error": 0.018, "cells": 6}, "youngs_modulus_gpa": {"mean": 176.725, "standard_error": 5.861, "cells": 6}, "refractive_index": {"mean": 1.832, "standard_error": 0.003, "cells": 4}, "static_dielectric_constant": {"mean": 8.204, "standard_error": 0.184, "cells": 4}, "tauc_gap_ev": {"mean": 4.995, "standard_error": 0.116, "cells": 4}, "mean_coordination": {"mean": 4.15, "standard_error": 0.03, "cells": 6}, "mean_bond_length_angstrom": {"mean": 1.769, "standard_error": 0.004, "cells": 6}, "formation_energy_ev_per_atom": {"mean": -2.064, "standard_error": 0.014, "cells": 6}, "reuss_lower_bound_on_youngs_modulus_gpa": 167.572, "neighbours": {"Al": {"N": {"number": 2.345, "median_distance_angstrom": 1.879}, "O": {"number": 1.948, "median_distance_angstrom": 1.824}}, "N": {"Al": {"number": 1.563, "median_distance_angstrom": 1.879}, "Si": {"number": 1.753, "median_distance_angstrom": 1.723}}, "O": {"Al": {"number": 1.291, "median_distance_angstrom": 1.824}, "Si": {"number": 1.269, "median_distance_angstrom": 1.643}}, "Si": {"N": {"number": 2.328, "median_distance_angstrom": 1.723}, "O": {"number": 1.695, "median_distance_angstrom": 1.643}}}, "spectrum": {"note": "Near and below the gap it includes the defect states that so fast a quench leaves.", "photon_energy_ev": [4.0, 4.5, 5.0, 5.5, 6.0, 6.5, 7.0, 7.5, 8.0], "epsilon_2": [0.002, 0.013, 0.057, 0.153, 0.31, 0.615, 1.007, 1.535, 2.003]}, "notes_on_the_results": {"remarks": ["HSE06's highest filled and lowest empty levels at Γ, which may be a defect's, lie 3.96, 3.89, 4.54, 4.28 eV apart in the cells. It puts the six levels on each side of the gap 0.91 eV further apart, on average, than r²SCAN does.", "Tauc's line is fitted to the cells' mean r²SCAN spectrum of independent electrons, raised by that much, where α is 30,000 to 200,000 cm⁻¹. α first reaches 10,000 cm⁻¹ at 5.30 eV and 100,000 cm⁻¹ at 6.60 eV.", "The cells' own indices are 1.838, 1.825, 1.833, 1.832, and those cells' mean density is 2.949 g/cm³."]}, "run_times": ["melt and quench on the learned potential PET-MAD-S 1.6 (with VASP's single points, to correct its pressure), 6 runs (99 to 101 atoms): 4,607 to 5,759 s each on 4 vCPUs (AMD EPYC).", "r²SCAN+rVV10 relaxation in VASP, 6 runs (99 to 101 atoms): 295 to 819 s each on 16 vCPUs (AMD EPYC, Intel Xeon).", "r²SCAN response to a field in VASP, 4 runs (99 to 101 atoms): 339 to 1,164 s each on 16 vCPUs (AMD EPYC, Intel Xeon).", "r²SCAN+rVV10 force constants in VASP, 4 runs (99 to 101 atoms): 504 to 570 s each on 16 vCPUs (AMD EPYC).", "r²SCAN+rVV10 elastic constants in VASP, 6 runs (99 to 101 atoms): 549 to 1,100 s each on 16 vCPUs (AMD EPYC, Intel Xeon).", "HSE06 levels in VASP, 4 runs (99 to 101 atoms): 110 to 282 s each on 16 vCPUs (AMD EPYC).", "r²SCAN optical spectrum in VASP, 4 runs (99 to 101 atoms): 336 to 537 s each on 16 vCPUs (AMD EPYC)."]}